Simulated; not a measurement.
{"formula": "Tl3Zn2VF9", "space_group": "P-3m1", "property": "refractive index and optical absorption", "method": {"name": "r²SCAN+U by independent particles, moved to HSE06's gap, without excitons, local fields, phonons or spin–orbit coupling", "program": "dft", "known_error": "We have no test on magnets, and in our tests on 54 other crystals with direct gaps over 1.2 eV, it missed the refractive index measured below the gap by 3% on average."}, "notes": ["In a magnet one shift for all transitions is crude, and those within an ion's own shell, which colour many such crystals, are missing. If p, d or f levels of Tl form a band edge, spin–orbit coupling mixes them, which can brighten a weak or forbidden transition, though not one that parity forbids, and can shrink the spread between polarisations.", "Spin–orbit coupling, which is left out, narrows the band gap by an estimated 0.16 eV, and may move the onsets by as much.", "The onsets share the error of HSE06's gap. In our tests on 44 magnetic insulators of 3d metals, HSE06 missed the measured gap, mostly an edge of absorption, by 0.7 eV on average, and was usually too wide.", "The remaining notes are on the crystal's structure and ground state.", "In our tests on five chlorides and bromides, the gap in r²SCAN with a U was up to 1.5 eV too narrow. We have tested no fluoride, whose gap may be several eV too narrow.", "With spin–orbit coupling a gap in r²SCAN+U is usually too narrow, so it needn't be nearer the real one than the gap without.", "r²SCAN+U can choose the wrong magnetic order, or give one to a crystal that really has none."], "caution": "The crystal's structure or ground state is in some doubt; see the notes after the results.", "structure": {"cell": {"a": 5.86, "c": 7.18}, "sites": [["Tl", "1a", 0, 0, 0], ["Tl", "2d", "1/3", "2/3", 0.3327], ["Zn", "2d", "1/3", "2/3", 0.8361], ["V", "1b", 0, 0, 0.5], ["F", "3e", 0.5, 0, 0], ["F", "6i", 0.1692, 0.8308, 0.6704]], "relaxed_in": "r²SCAN+U (U = 1 eV on V)", "starting_structure": "a calculated one from the Alexandria database"}, "values": {"refractive_index_at_long_wavelengths": 1.81, "electronic_permittivity": 3.29, "refractive_index_at_589_nm": 1.85, "birefringence_at_long_wavelengths": 0.0, "birefringence_at_589_nm": 0.001, "abbe_number": null, "onset_of_direct_absorption_at_1_per_μm_eV": 4.12, "onset_above_band_gap_eV": 1.57, "onset_of_direct_absorption_at_10_per_μm_eV": 5.5, "direct_absorption_at_589_nm_per_μm": 0, "efficiency_of_an_ideal_solar_cell_0.5_μm_thick_by_direct_absorption_percent": 1.6}, "ground_state": {"method": "r²SCAN+U", "program": "dft", "energy_above_hull_meV_per_atom": 1, "magnetic_order": "ferromagnetic", "kind_of_order_is_decided_in_this_method": false}, "notes_on_the_results": {"notes": ["Every transition is moved up by 0.89 eV, which makes the least direct gap 2.56 eV, as in HSE06. That is also its band gap.", "The transition across r²SCAN+U's least direct gap, at L, is forbidden or nearly so: its Kane energy 2|p|²/m is under 0.01 eV. The first transition at that point whose mean Kane energy is 1 eV or more lies 2.79 eV higher.", "Direct absorption that is under 1 per μm, but can still matter in a thick piece, begins at the least direct gap of 2.56 eV.", "Some polarisation reaches 1 per μm at 4.10 eV, and at 4.38 eV all of them do, a spread of 0.28 eV. By axis, it is first reached at 4.10 eV across c and 4.38 eV along c. In between, the strongest absorption falls back to 1.1 per μm, at 4.38 eV.", "Up to 10 eV, the mean ε₂, smoothed by 0.1 eV, has peaks of 3.7 at 7.0 eV, 3.8 at 8.2 eV and 5.5 at 9.4 eV.", "The mean index rises by 0.0269 from 656 to 486 nm, for an Abbe number of 31.5, which doesn't count, since the crystal absorbs at or near those wavelengths.", "Sunlight (AM1.5G) offers 5.6 mA/cm² above the band gap of 2.56 eV, of which a film 500 nm thick on a mirror, with no reflection at its front, absorbs 0.8. With only the radiative loss of a perfect absorber with that gap, a film's efficiency would be 1.6%.", "The remaining notes are on the crystal's structure and ground state.", "The magnetic order is undecided, since the lowest states are too close to rank with confidence."]}, "run_times": {"this_property": ["HSE06 single point with band energies (15 atoms, 36 k-points, bands at 3 k-points, spin-polarised): 22 s on 16 vCPUs (AMD EPYC).", "r²SCAN+U single point with independent-particle optics (15 atoms, 288 k-points, 122 bands, k·p interpolation between the k-points, spin-polarised): 47 s on 16 vCPUs (Intel Xeon).", "r²SCAN+U single point with independent-particle optics (15 atoms, 288 k-points, 1 k-point for the optics, 27 empty bands, spin-polarised): 39 s on 16 vCPUs (Intel Xeon).", "Together these used 29 vCPU-minutes."]}}